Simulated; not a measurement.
{"formula": "Ca2RhGe", "space_group": "Amm2", "property": "electric field gradients and quadrupole couplings", "method": {"name": "r²SCAN", "program": "dft", "known_error": "In our tests on 74 crystals, 83 quadrupole couplings of various elements lay typically 10% from the measured ones, and within 25% four times in five, though small ones can be far off."}, "notes": ["The gradients are for atoms at rest. Vzz is the tensor's principal value of largest size. A coupling is the size of eQVzz/h, for the isotope's tabulated quadrupole moment Q (Stone, IAEA, INDC(NDS)-0833, 2021). A site's number counts its element's sites in the structure's order."], "caution": "Some of these results are doubtful; see the notes after them.", "values": {"sites": {"Ca1": {"Vzz_1e21_V_per_m2": 1.16, "asymmetry": 0.04, "Vzz_axis": "along a", "isotope": "43Ca", "quadrupole_coupling_size_MHz": 1.15, "highest_NQR_line_MHz": 0.246}, "Ca2": {"Vzz_1e21_V_per_m2": -2.17, "asymmetry": 0.48, "Vzz_axis": "along b", "isotope": "43Ca", "quadrupole_coupling_size_MHz": 2.14, "highest_NQR_line_MHz": 0.448}, "Rh": {"Vzz_1e21_V_per_m2": -4.36, "asymmetry": 0.19}, "Ge": {"Vzz_1e21_V_per_m2": 3.96, "asymmetry": 0.43, "isotope": "73Ge", "quadrupole_coupling_size_MHz": 18.8, "highest_NQR_line_MHz": 3.08}}}, "structure": {"cell": {"a": 4.203, "b": 4.482, "c": 10.354}, "sites": [["Ca", "2a", 0, 0, 0], ["Ca", "2b", 0.5, 0, 0.2864], ["Rh", "2a", 0, 0, 0.7], ["Ge", "2b", 0.5, 0, 0.5884]], "relaxed_in": "r²SCAN", "starting_structure": "a calculated one from the Alexandria database"}, "ground_state": {"method": "r²SCAN", "program": "dft", "energy_above_hull_meV_per_atom": 90, "magnetic_order": "none"}, "notes_on_the_results": {"notes": ["At Rh and Ge, a coarser mesh of k-points may change the gradient by up to a quarter, or by 0.04 × 10²¹ V/m² where it is small."]}, "run_times": {"this_property": ["r²SCAN single point with electric field gradients, 2 runs (4 atoms): 19 s (4,000 k-points) and 33 s (10,164 k-points) on 16 vCPUs (AMD EPYC)."]}}